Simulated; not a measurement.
{"formula": "RbAuSiH6", "space_group": "P1", "property": "band gap", "method": {"name": "HSE06, without phonons or spin–orbit coupling, but for the values that name the coupling", "program": "dft", "known_error": "In our tests on crystals other than halides to which it gave 4 to 6 eV, HSE06 missed 14 measured band gaps by 0.4 eV on average, nearly always too narrow, and 28 edges of absorption by as much, either way."}, "notes": ["HSE06's band edges were sought on its k-mesh, at points where the ground state's bands lie at or near their edges, and where its own levels pointed to a narrower gap. So a place that symmetry doesn't fix is usually taken from those bands, and is only rough.", "The change that spin–orbit coupling makes to the gap is from HSE06 made self-consistent with it.", "Coordinates of k are in the reciprocal axes of the conventional cell."], "structure": {"cell": {"a": 4.567, "b": 4.848, "c": 6.838, "alpha": 76.48, "beta": 73.83, "gamma": 85.25}, "sites": [["Rb", "1a", 0, 0, 0], ["Au", "1a", 0.3476, 0.3443, 0.2581], ["Si", "1a", 0.7303, 0.623, 0.6208], ["H", "1a", 0.0133, 0.5903, 0.6909], ["H", "1a", 0.125, 0.1191, 0.4466], ["H", "1a", 0.5705, 0.5656, 0.064], ["H", "1a", 0.5572, 0.3568, 0.7136], ["H", "1a", 0.5466, 0.8624, 0.6959], ["H", "1a", 0.7971, 0.6762, 0.3921]], "relaxed_in": "r²SCAN", "starting_structure": "a calculated one from the Alexandria database"}, "values": {"band_gap_eV": 4.88, "gap_type": "indirect", "valence_top_at": "near k = (0.23, 0.2, −0.15)", "conduction_bottom_at": "near k = (0.43, 0.05, 0.17)", "least_direct_gap_eV": 4.94, "least_direct_gap_at": "near k = (0.41, 0.06, 0.17)", "band_gap_with_spin_orbit_eV": 4.73, "least_direct_gap_with_spin_orbit_eV": 4.81}, "ground_state": {"method": "r²SCAN", "program": "dft", "energy_above_hull_meV_per_atom": 46, "band_gap_eV": 4.33, "band_gap_with_spin_orbit_eV": 4.14, "magnetic_order": "none"}, "run_times": {"this_property": ["HSE06 single point with band energies, 2 runs (9 atoms): 5 s (32 k-points, bands at 5 k-points) and 6 s (40 k-points, bands at 10 k-points) on 16 vCPUs (AMD EPYC).", "HSE06+SOC single point with band energies (9 atoms, 32 k-points, bands at 5 k-points): 71 s on 16 vCPUs (Intel Xeon).", "Together these used 22 vCPU-minutes."]}}